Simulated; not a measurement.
{"formula": "ZrAu3", "space_group": "Pmmn", "property": "surface energy and work function", "of": {"face": "(0 0 1)", "termination": "2 Au, with ZrAu at 0.86 Å beneath it as cut"}, "method": {"name": "r²SCAN on a slab", "program": "dft", "known_error": "In our r²SCAN tests, work functions were 0.2 eV too low on average and up to 0.7 (37 faces of 16 crystals), and five elements' mean surface energies within 21% of measurement; compounds' are untested."}, "notes": ["The surface stress is rough: in our test on one face of a metal, it went from 0.8 to 1.9 N/m with the mesh and the thickness.", "The cut breaks 27.0 Au–Au (2.91 Å) and 13.5 Zr–Au (2.92 Å) bonds per nm², for the two new faces together.", "The slab is bare and stoichiometric. A learned potential (PET-OMat) chose its cut and starting positions, from which r²SCAN relaxed it. A reconstruction may have been missed, and no other thickness was tried.", "The values leave out spin–orbit coupling."], "structure": {"origin_choice": 2, "cell": {"a": 4.841, "b": 6.129, "c": 4.923}, "sites": [["Zr", "2a", 0.25, 0.25, 0.1612], ["Au", "2b", 0.25, 0.75, 0.16], ["Au", "4e", 0.25, 0.5032, 0.6646]], "relaxed_in": "r²SCAN", "starting_structure": "a calculated one from the Materials Project", "slab": {"atoms": 24, "thickness_A": 14.8, "surface_cell": {"a": 4.84, "b": 6.13, "gamma": 90.0}}}, "values": {"surface_energy_J_per_m2": 1.34, "work_function_eV": 4.57, "tensile_surface_stress_averaged_over_directions_N_per_m": 2.9, "outer_atoms_move_out_from_slab_middle_A": {"Au": -0.05}}, "ground_state": {"method": "r²SCAN", "program": "dft", "energy_above_hull_meV_per_atom": 0, "magnetic_order": "none"}, "run_times": {"this_property": ["The learned potential PET-OMat, first guess at the structure, which DFT may not use (8 atoms): 15 s on 4 vCPUs (AMD EPYC).", "The learned potential PET-OMat, screening and relaxations of candidate slabs, 3 runs (at most 112 atoms): from 54 s (1 face) to 2.0 min (13 faces) on 16 vCPUs (AMD EPYC), summing to 4.0 min.", "r²SCAN relaxation in a fixed cell, 5 runs (cell with vacuum): from 59 s (24 atoms, 48 k-points, 4 steps) to 3.0 min (48 atoms, 32 k-points, 5 steps) on 16 vCPUs (AMD EPYC), summing to 8.6 min.", "r²SCAN single point, 9 runs: from 15 s (8 atoms, 1,512 k-points) to 3.1 min (48 atoms, 72 k-points, cell with vacuum) on 16 vCPUs (AMD EPYC), summing to 9.4 min.", "Together these used 5.9 vCPU-hours.", "These runs were for 5 cuts of its faces together."]}}